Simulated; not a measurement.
{"formula": "Ca2ZnGe2O7", "space_group": "P-42_1m", "property": "shifts of the vibrations at Γ with pressure", "method": {"name": "harmonic modes at Γ, from force constants by perturbation theory in r²SCAN, in cells with 2% less and more volume, with the shape and atoms relaxed", "program": "The DFT code, with our own scripts for the modes and their slopes", "known_error": "In our tests on 14 insulators without moments, half of 62 measured slopes, all under 10 cm⁻¹ per GPa, were met within 0.4, and nine in ten within 1.1."}, "notes": ["A Grüneisen parameter is −d ln ν/d ln V, and a slope is that times the frequency over the bulk modulus, both at zero pressure and 0 K.", "A line whose frequency is imaginary or zero is given no shift.", "Under 50 cm⁻¹ neither a Grüneisen parameter nor a slope counts as a value, since a small error in the forces can change them much.", "In our tests, two codes' Grüneisen parameters differed by up to 0.15 for lines above 170 cm⁻¹, and mostly by up to 0.4 for those from 90 to 150, and none under 90 was compared. For a line near 90 cm⁻¹ that pressure softens fast, they were −5.9 and −4.4.", "Polar modes are taken at their transverse frequencies.", "A negative frequency is an imaginary one.", "The remaining notes are on the crystal's structure and ground state.", "The gap in r²SCAN is typically 20 to 30% too narrow, by our tests."], "caution": "Some of these results are doubtful; see the notes after them.", "structure": {"cell": {"a": 7.959, "c": 5.155}, "sites": [["Ca", "4e", 0.1661, 0.6661, 0.4917], ["Zn", "2a", 0, 0, 0], ["Ge", "4e", 0.3549, 0.8549, 0.0568], ["O", "2c", 0, 0.5, 0.7985], ["O", "4e", 0.3604, 0.8604, 0.7234], ["O", "8f", 0.0864, 0.1732, 0.7747]], "relaxed_in": "r²SCAN", "starting_structure": "a measured one from the Crystallography Open Database"}, "values": {"highest_mode_slope_cm-1_per_GPa": null, "highest_mode_gruneisen_parameter": null, "least_gruneisen_parameter_of_modes_from_50_cm-1": null, "modes": [{"frequency_cm-1": -72, "symmetry": "A2", "allowed_in": "neither Raman nor infrared", "gruneisen_parameter": null, "slope_cm-1_per_GPa": null, "kinetic_energy_and_motion": "Ca 48%, O 47%"}, {"frequency_cm-1": 37, "symmetry": "E", "allowed_in": "Raman and infrared", "gruneisen_parameter": null, "slope_cm-1_per_GPa": null, "kinetic_energy_and_motion": "O 60%, Ca 18%"}, {"frequency_cm-1": 46, "symmetry": "B1", "allowed_in": "Raman", "gruneisen_parameter": null, "slope_cm-1_per_GPa": null, "kinetic_energy_and_motion": "Ca 73%, Zn 18%"}, {"frequency_cm-1": 95, "symmetry": "E", "allowed_in": "Raman and infrared", "gruneisen_parameter": null, "slope_cm-1_per_GPa": null, "kinetic_energy_and_motion": "Ge 38%, O 24%, Ca 23%"}, {"frequency_cm-1": 119, "symmetry": "A1", "allowed_in": "Raman", "gruneisen_parameter": null, "slope_cm-1_per_GPa": null, "kinetic_energy_and_motion": "Ca 85%"}, {"frequency_cm-1": 120, "symmetry": "E", "allowed_in": "Raman and infrared", "gruneisen_parameter": null, "slope_cm-1_per_GPa": null, "kinetic_energy_and_motion": "Ca 50%, Ge 25%, O 18%"}, {"frequency_cm-1": 121, "symmetry": "B1", "allowed_in": "Raman", "gruneisen_parameter": null, "slope_cm-1_per_GPa": null, "kinetic_energy_and_motion": "Ge 35%, Zn 33%, O 26%"}, {"frequency_cm-1": 124, "symmetry": "E", "allowed_in": "Raman and infrared", "gruneisen_parameter": null, "slope_cm-1_per_GPa": null, "kinetic_energy_and_motion": "O 62%, Ge 24%"}, {"frequency_cm-1": 140, "symmetry": "B1", "allowed_in": "Raman", "gruneisen_parameter": null, "slope_cm-1_per_GPa": null, "kinetic_energy_and_motion": "O 35%, Zn 29%, Ca 19%"}, {"frequency_cm-1": 141, "symmetry": "E", "allowed_in": "Raman and infrared", "gruneisen_parameter": null, "slope_cm-1_per_GPa": null, "kinetic_energy_and_motion": "Ca 77%, Zn 15%"}, {"frequency_cm-1": 147, "symmetry": "A1", "allowed_in": "Raman", "gruneisen_parameter": null, "slope_cm-1_per_GPa": null, "kinetic_energy_and_motion": "Ge 56%, O 36%; shifts Ge₂O₇ groups"}, {"frequency_cm-1": 149, "symmetry": "B2", "allowed_in": "Raman and infrared", "gruneisen_parameter": null, "slope_cm-1_per_GPa": null, "kinetic_energy_and_motion": "Zn 66%"}, {"frequency_cm-1": 167, "symmetry": "A2", "allowed_in": "neither Raman nor infrared", "gruneisen_parameter": null, "slope_cm-1_per_GPa": null, "kinetic_energy_and_motion": "Ge 47%, Ca 34%, O 19%"}, {"frequency_cm-1": 178, "symmetry": "A1", "allowed_in": "Raman", "gruneisen_parameter": null, "slope_cm-1_per_GPa": null, "kinetic_energy_and_motion": "Ge 46%, O 32%, Ca 23%; bends Ge₂O₇ groups"}, {"frequency_cm-1": 182, "symmetry": "B2", "allowed_in": "Raman and infrared", "gruneisen_parameter": null, "slope_cm-1_per_GPa": null, "kinetic_energy_and_motion": "Ca 57%, O 29%"}, {"frequency_cm-1": 184, "symmetry": "E", "allowed_in": "Raman and infrared", "gruneisen_parameter": null, "slope_cm-1_per_GPa": null, "kinetic_energy_and_motion": "O 42%, Zn 39%"}, {"frequency_cm-1": 207, "symmetry": "B1", "allowed_in": "Raman", "gruneisen_parameter": null, "slope_cm-1_per_GPa": null, "kinetic_energy_and_motion": "O 97%; bends Ge₂O₇ groups"}, {"frequency_cm-1": 211, "symmetry": "A2", "allowed_in": "neither Raman nor infrared", "gruneisen_parameter": null, "slope_cm-1_per_GPa": null, "kinetic_energy_and_motion": "O 91%; bends Ge₂O₇ groups"}, {"frequency_cm-1": 214, "symmetry": "E", "allowed_in": "Raman and infrared", "gruneisen_parameter": null, "slope_cm-1_per_GPa": null, "kinetic_energy_and_motion": "O 40%, Ge 29%, Zn 25%; bends Ge₂O₇ groups"}, {"frequency_cm-1": 226, "symmetry": "B2", "allowed_in": "Raman and infrared", "gruneisen_parameter": null, "slope_cm-1_per_GPa": null, "kinetic_energy_and_motion": "Ge 48%, O 33%, Ca 18%; bends Ge₂O₇ groups"}, {"frequency_cm-1": 226, "symmetry": "E", "allowed_in": "Raman and infrared", "gruneisen_parameter": null, "slope_cm-1_per_GPa": null, "kinetic_energy_and_motion": "O 57%, Zn 28%"}, {"frequency_cm-1": 242, "symmetry": "A1", "allowed_in": "Raman", "gruneisen_parameter": null, "slope_cm-1_per_GPa": null, "kinetic_energy_and_motion": "Ca 56%, O 40%"}, {"frequency_cm-1": 246, "symmetry": "B2", "allowed_in": "Raman and infrared", "gruneisen_parameter": null, "slope_cm-1_per_GPa": null, "kinetic_energy_and_motion": "O 55%, Ca 39%"}, {"frequency_cm-1": 256, "symmetry": "E", "allowed_in": "Raman and infrared", "gruneisen_parameter": null, "slope_cm-1_per_GPa": null, "kinetic_energy_and_motion": "Ca 53%, O 38%"}, {"frequency_cm-1": 266, "symmetry": "A1", "allowed_in": "Raman", "gruneisen_parameter": null, "slope_cm-1_per_GPa": null, "kinetic_energy_and_motion": "O 79%, Ca 20%; bends Ge₂O₇ groups"}, {"frequency_cm-1": 283, "symmetry": "E", "allowed_in": "Raman and infrared", "gruneisen_parameter": null, "slope_cm-1_per_GPa": null, "kinetic_energy_and_motion": "O 45%, Ca 26%, Ge 19%; bends Ge₂O₇ groups"}, {"frequency_cm-1": 301, "symmetry": "B2", "allowed_in": "Raman and infrared", "gruneisen_parameter": null, "slope_cm-1_per_GPa": null, "kinetic_energy_and_motion": "Ca 44%, O 38%, Ge 18%"}, {"frequency_cm-1": 301, "symmetry": "B1", "allowed_in": "Raman", "gruneisen_parameter": null, "slope_cm-1_per_GPa": null, "kinetic_energy_and_motion": "O 69%, Ge 30%; bends Ge₂O₇ groups"}, {"frequency_cm-1": 307, "symmetry": "E", "allowed_in": "Raman and infrared", "gruneisen_parameter": null, "slope_cm-1_per_GPa": null, "kinetic_energy_and_motion": "O 79%, Ge 17%; bends Ge₂O₇ groups"}, {"frequency_cm-1": 324, "symmetry": "A2", "allowed_in": "neither Raman nor infrared", "gruneisen_parameter": null, "slope_cm-1_per_GPa": null, "kinetic_energy_and_motion": "O 62%, Ge 23%; bends Ge₂O₇ groups"}, {"frequency_cm-1": 363, "symmetry": "A1", "allowed_in": "Raman", "gruneisen_parameter": null, "slope_cm-1_per_GPa": null, "kinetic_energy_and_motion": "O 59%, Ge 33%; bends Ge₂O₇ groups"}, {"frequency_cm-1": 409, "symmetry": "E", "allowed_in": "Raman and infrared", "gruneisen_parameter": null, "slope_cm-1_per_GPa": null, "kinetic_energy_and_motion": "O 86%; bends Ge₂O₇ groups"}, {"frequency_cm-1": 416, "symmetry": "B2", "allowed_in": "Raman and infrared", "gruneisen_parameter": null, "slope_cm-1_per_GPa": null, "kinetic_energy_and_motion": "O 79%; bends Ge₂O₇ groups"}, {"frequency_cm-1": 449, "symmetry": "B1", "allowed_in": "Raman", "gruneisen_parameter": null, "slope_cm-1_per_GPa": null, "kinetic_energy_and_motion": "O 78%, Zn 18%; bends Ge₂O₇ groups"}, {"frequency_cm-1": 469, "symmetry": "E", "allowed_in": "Raman and infrared", "gruneisen_parameter": null, "slope_cm-1_per_GPa": null, "kinetic_energy_and_motion": "O 83%; stretches Zn–O"}, {"frequency_cm-1": 488, "symmetry": "A2", "allowed_in": "neither Raman nor infrared", "gruneisen_parameter": null, "slope_cm-1_per_GPa": null, "kinetic_energy_and_motion": "O 98%; bends Ge₂O₇ groups"}, {"frequency_cm-1": 492, "symmetry": "A1", "allowed_in": "Raman", "gruneisen_parameter": null, "slope_cm-1_per_GPa": null, "kinetic_energy_and_motion": "O 79%, Ge 21%; stretches Ge–O symmetrically"}, {"frequency_cm-1": 507, "symmetry": "B2", "allowed_in": "Raman and infrared", "gruneisen_parameter": null, "slope_cm-1_per_GPa": null, "kinetic_energy_and_motion": "O 71%, Ge 26%; stretches Ge–O symmetrically"}, {"frequency_cm-1": 524, "symmetry": "E", "allowed_in": "Raman and infrared", "gruneisen_parameter": null, "slope_cm-1_per_GPa": null, "kinetic_energy_and_motion": "O 82%; bends Ge₂O₇ groups"}, {"frequency_cm-1": 526, "symmetry": "B2", "allowed_in": "Raman and infrared", "gruneisen_parameter": null, "slope_cm-1_per_GPa": null, "kinetic_energy_and_motion": "O 77%, Ge 16%; bends Ge₂O₇ groups"}, {"frequency_cm-1": 542, "symmetry": "A1", "allowed_in": "Raman", "gruneisen_parameter": null, "slope_cm-1_per_GPa": null, "kinetic_energy_and_motion": "O 85%, Ge 15%; bends Ge₂O₇ groups"}, {"frequency_cm-1": 722, "symmetry": "E", "allowed_in": "Raman and infrared", "gruneisen_parameter": null, "slope_cm-1_per_GPa": null, "kinetic_energy_and_motion": "O 85%; stretches Ge–O antisymmetrically"}, {"frequency_cm-1": 723, "symmetry": "E", "allowed_in": "Raman and infrared", "gruneisen_parameter": null, "slope_cm-1_per_GPa": null, "kinetic_energy_and_motion": "O 90%; stretches Ge–O"}, {"frequency_cm-1": 743, "symmetry": "B1", "allowed_in": "Raman", "gruneisen_parameter": null, "slope_cm-1_per_GPa": null, "kinetic_energy_and_motion": "O 85%; stretches Ge–O antisymmetrically"}, {"frequency_cm-1": 772, "symmetry": "B2", "allowed_in": "Raman and infrared", "gruneisen_parameter": null, "slope_cm-1_per_GPa": null, "kinetic_energy_and_motion": "O 92%; stretches Ge–O"}, {"frequency_cm-1": 774, "symmetry": "A1", "allowed_in": "Raman", "gruneisen_parameter": null, "slope_cm-1_per_GPa": null, "kinetic_energy_and_motion": "O 93%; stretches Ge–O"}, {"frequency_cm-1": 778, "symmetry": "E", "allowed_in": "Raman and infrared", "gruneisen_parameter": null, "slope_cm-1_per_GPa": null, "kinetic_energy_and_motion": "O 83%, Ge 17%; stretches Ge–O antisymmetrically"}, {"frequency_cm-1": 803, "symmetry": "A2", "allowed_in": "neither Raman nor infrared", "gruneisen_parameter": null, "slope_cm-1_per_GPa": null, "kinetic_energy_and_motion": "O 84%, Ge 16%; stretches Ge–O antisymmetrically"}, {"frequency_cm-1": 806, "symmetry": "B2", "allowed_in": "Raman and infrared", "gruneisen_parameter": null, "slope_cm-1_per_GPa": null, "kinetic_energy_and_motion": "O 83%, Ge 16%; stretches Ge–O antisymmetrically"}, {"frequency_cm-1": 812, "symmetry": "A1", "allowed_in": "Raman", "gruneisen_parameter": null, "slope_cm-1_per_GPa": null, "kinetic_energy_and_motion": "O 85%; stretches Ge–O antisymmetrically"}, {"frequency_cm-1": 858, "symmetry": "E", "allowed_in": "Raman and infrared", "gruneisen_parameter": null, "slope_cm-1_per_GPa": null, "kinetic_energy_and_motion": "O 94%; stretches Ge–O antisymmetrically"}], "bulk_modulus_GPa": 89, "percent_change_of_axes_for_1_percent_of_volume": {"a": 0.33, "c": 0.34}}, "ground_state": {"method": "r²SCAN", "program": "dft", "energy_above_hull_meV_per_atom": 29, "magnetic_order": "none"}, "notes_on_the_results": {"notes": ["An imaginary frequency means that in r²SCAN the crystal would distort along that vibration. Moving the atoms along the vibration at 72i cm⁻¹ would lower the space group to P-4.", "No shift counts as a value, since the structure is unstable as calculated.", "Its harmonic spectrum, by frozen waves, has a mode of 76i cm⁻¹ at X, so the crystal may distort at 0 K, and all of this is for the undistorted structure."]}, "run_times": {"this_property": ["r²SCAN relaxation in a fixed cell, 5 runs (24 atoms, 175 k-points): from 16 s (2 steps) to 36 s (5 steps) on 16 vCPUs (AMD EPYC), summing to 1.9 min.", "r²SCAN DFPT Γ-point phonons with their ground state, 3 runs (24 atoms, 24 k-points): 43 to 45 s each on 16 vCPUs (AMD EPYC), summing to 2.2 min.", "Together these used 66 vCPU-minutes."]}}